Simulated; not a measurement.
{"subject": "Segregation of O as an interstitial to the coincidence interface of B20 CoSi(001) with Ta-terminated WC-type TaN(0001)", "series": ["Guests as interstitials at the coincidence interface of B20 CoSi(001) with Ta-terminated WC-type TaN(0001), in which the guest changes", "O as an interstitial at the interfaces of CoSi (B20), in which the other material or the faces that meet changes"], "method": "Plane-wave PAW r²SCAN, at a cutoff of 540 eV, with no spin–orbit coupling, zero-point energy or entropy. The periodic cell has 307 sites and one guest for every 1.54 nm² of the interface, 8.8 Å from its images. Its size is fixed, and its second interface, whose atoms are held, is 11.5 Å away across the CoSi. The learned potential PET-MAD proposed forms at the interface from 66 starts. r²SCAN relaxed 6 of those forms, mostly the likeliest to be lowest. The perfect crystal, in a cell of 128 sites, was searched likewise. Throughout, the perfect crystal included, the guest is an added atom. It may prefer another sort of site, which isn't compared here. A guest beside a vacancy wasn't tried, and a large one may lie lower there. Nor was it tried on the sites of the TaN or inside that, where it may lie lower. Relaxations ran to 0.015 eV/Å, looser than the program's default, on 3 k-points with a Gaussian smearing of 0.25 eV. Each energy is a single point on 18 k-points, at a smearing of 0.15 eV, with a search for lower electronic states, extrapolated to no smearing. In those the program solves a few k-points and interpolates to the rest, which isn't its default, and the search's trials take a coarser mesh. The other cells' meshes are about as dense. The other methods are such single points on r²SCAN's lowest structures, scaled to their own volume of CoSi: PBEsol (510 eV, lengths × 1.0007) and RPBE (510 eV, lengths × 1.0174). Neighbours are an element's atoms up to 1.25 times as far as its nearest. A segregation energy is a form's energy less that of the guest's lowest form in the perfect crystal, so a negative one means that the interface binds it. Whether the guest would dissolve or precipitate isn't tested.", "known_errors": "In our tests on 6 cases at interfaces, twice the area moved the lowest segregation energy by 0.04 eV on average (8% of the mean size, and at most 0.11 eV), and the change in the work of separation by 0.07 eV on average (8% of the mean size, and at most 0.18 eV). Harder searches on other potentials found a form over 0.05 eV lower, in the bulk or at the interface, in none of 20 random cases, and on the faces in 4 of 20. None of those tests had a compound wire or SiO2. An added guest in a conducting compound has many forms. ", "lab_check": "Too few measurements could be compared to pass or fail our segregation energies at interfaces. Against the only one, a loosely measured enthalpy at Al's interface with Al₂O₃, r²SCAN bound the guest too weakly, by 57% of the measured size.", "clean_interface": {"method": "r²SCAN", "surface_cells_of_wire_and_partner": [8, 21], "angle_between_their_shortest_lattice_vectors_deg": 0.0, "wire_strain_percent": 0, "partner_principal_strains_percent": [-0.5, -1.5], "wire_thickness_A": 11.5, "partner_thickness_A": 10.9, "wire_atoms_in_a_full_layer": 32, "wire_atoms_added_at_the_interface": 0, "wires_outer_layers": [{"atoms": 32, "spacing_from_the_partners_first_layer_A": 2.45}], "pairs_across_the_interface": {"Co-N": {"shortest_A": 3.55}, "Co-Ta": {"shortest_A": 2.39, "within_3.55_A": {"pairs_per_nm2": 27.3, "mean_A": 2.94}}, "Si-N": {"shortest_A": 3.57}, "Si-Ta": {"shortest_A": 2.43, "within_3.37_A": {"pairs_per_nm2": 27.3, "mean_A": 2.88}}}, "work_of_separation_J_m2": 4.14, "work_of_parting_one_layer_within_the_wire_J_m2": 3.03, "doubts": ["Some of these results are doubtful; see the notes after them."], "found_by": "learned potentials' searches over translations and the number of the wire's formula units, with the lowest forms relaxed in r²SCAN. The orientation and termination were chosen, and the interface was kept sharp.", "notes_on_the_results": {"doubts": ["It has an electronic state 0.25 eV a cell below the one in which it was relaxed."]}}, "doubts": ["Some of these results are doubtful; see the notes after them."], "in_the_perfect_crystal": [{"form": "interstitial", "r²SCAN": {"nearest_site_of_the_clean_cell_A": 1.38, "guest_to_neighbours_A": {"Si": [1.7, 1.72], "Co": [1.83, 1.87]}, "guest_Voronoi_volume_A3": 7.9, "largest_move_of_the_host_A": 0.35, "guest_Bader_charge_e": -1.62}}], "at_the_interface": [{"form": "interstitial, on the plane", "such_places_per_nm2": 0.65, "r²SCAN": {"nearest_site_of_the_clean_cell_A": 1.55, "guest_to_neighbours_A": {"Si": [1.78], "Ta": [2.05, 2.05, 2.09], "Co": [2.21]}, "guest_Voronoi_volume_A3": 9.9, "largest_move_of_the_host_A": 0.25, "guest_Bader_charge_e": -1.49, "segregation_energy_eV": -3.69}}, {"form": "interstitial, on the plane", "such_places_per_nm2": 0.65, "r²SCAN": {"nearest_site_of_the_clean_cell_A": 1.64, "guest_to_neighbours_A": {"Si": [1.82], "Ta": [1.99, 2.01, 2.07]}, "guest_Voronoi_volume_A3": 10.1, "largest_move_of_the_host_A": 0.26, "guest_Bader_charge_e": -1.44, "segregation_energy_eV": -3.46}}, {"form": "interstitial, 0.5 Å from the plane, towards the TaN", "such_places_per_nm2": 0.65, "r²SCAN": {"nearest_site_of_the_clean_cell_A": 1.71, "guest_to_neighbours_A": {"Ta": [1.92, 1.94, 1.97], "Si": [2.47, 2.71], "N": [2.59, 2.62, 2.66]}, "guest_Voronoi_volume_A3": 10.8, "largest_move_of_the_host_A": 0.56, "guest_Bader_charge_e": -1.29, "segregation_energy_eV": -3.38}}, {"form": "interstitial, 0.2 Å from the plane, towards the TaN", "such_places_per_nm2": 0.65, "r²SCAN": {"nearest_site_of_the_clean_cell_A": 1.72, "guest_to_neighbours_A": {"Si": [1.84], "Ta": [2.01, 2.02, 2.03]}, "guest_Voronoi_volume_A3": 10.5, "largest_move_of_the_host_A": 0.24, "guest_Bader_charge_e": -1.49, "segregation_energy_eV": -3.38}}, {"form": "interstitial, on the plane", "such_places_per_nm2": 0.65, "r²SCAN": {"nearest_site_of_the_clean_cell_A": 1.93, "guest_to_neighbours_A": {"Co": [1.91, 2.33], "Ta": [2.0, 2.03, 2.05], "N": [2.53], "Si": [2.58, 2.73, 3.08]}, "guest_Voronoi_volume_A3": 9.9, "largest_move_of_the_host_A": 0.59, "guest_Bader_charge_e": -1.26, "segregation_energy_eV": -3.16}}, {"form": "interstitial, on the plane", "such_places_per_nm2": 0.65, "r²SCAN": {"nearest_site_of_the_clean_cell_A": 1.4, "guest_to_neighbours_A": {"Si": [1.77], "Co": [1.92], "Ta": [2.04, 2.07, 2.1]}, "guest_Voronoi_volume_A3": 9.5, "largest_move_of_the_host_A": 0.4, "guest_Bader_charge_e": -1.5, "segregation_energy_eV": -3.16}}], "lowest_form": {"segregation_energy_eV": {"r²SCAN": -3.69, "PBEsol": -3.76, "RPBE": -3.5}, "agreement": "The methods agree on the sign. In r²SCAN, PBEsol and RPBE the interface binds the guest. They span 0.26 eV, or 7% of the largest."}, "cohesion": {"method": "The cell is parted between its two materials by 13 Å of vacuum, with a dipole correction, and relaxed. The change in the work of separation is the guest's energy on the faces less that in its lowest form at the interface (Rice and Wang's measure), so a positive one strengthens it and a negative one embrittles it. This is ideal brittle parting, with no plasticity, and it matters only as far as the guest gathers there. r²SCAN relaxed 7 of the potential's forms on the faces. The two materials stay joined at the cell's second interface.", "lab_check": "This sort missed its lab check, of the sign of a guest's effect on adhesion. With the guest in the lowest form that counted on either face, r²SCAN (in some cases r²SCAN+rVV10) had the right sign in 12 of 13 cases where it lowers a measured adhesion, and in 6 of 11 where it raises one (3 of 11 before we found values on oxides' faces unsound, and stopped counting them). With the guest kept on the wire's face those were 9 of 13 and 9 of 11. Most of the measurements are loose, and a bare face can be far more reactive than a real one.", "doubts": ["Some of these results are doubtful; see the notes after them."], "with_the_guest_on_the_face_of_the_wire": {"form": "added, 1.0 Å beyond the outermost plane of the face of CoSi", "r²SCAN": {"guest_to_neighbours_A": {"Si": [1.73, 1.83], "Co": [2.0]}, "largest_move_of_the_host_A": 0.32, "guest_Bader_charge_e": -1.57, "change_in_work_function_eV": 0.07, "segregation_energy_eV": -4.1}, "change_in_work_of_separation_eV_per_guest": {"r²SCAN": -0.42, "PBEsol": -0.22, "RPBE": -0.43}, "at_this_coverage": {"r²SCAN": {"J_m2": -0.04, "percent_of_the_clean_work": -1.1}}, "agreement": "The methods agree on the sign. In r²SCAN, PBEsol and RPBE it lowers the work of this parting, which isn't the easiest. They span 0.21 eV, or 49% of the largest."}, "with_the_guest_on_the_face_of_the_other_material": {"form": "added, 1.2 Å beyond the outermost plane of the face of TaN", "r²SCAN": {"guest_to_neighbours_A": {"Ta": [2.05, 2.05, 2.05], "N": [2.66]}, "largest_move_of_the_host_A": 0.04, "guest_Bader_charge_e": -1.24, "change_in_work_function_eV": -0.03, "segregation_energy_eV": -6.74}, "change_in_work_of_separation_eV_per_guest": {"r²SCAN": -3.06, "PBEsol": -2.9, "RPBE": -3.0}, "at_this_coverage": {"r²SCAN": {"J_m2": -0.32, "percent_of_the_clean_work": -7.7}}, "agreement": "The methods agree on the sign. In r²SCAN, PBEsol and RPBE it lowers the work of separation of the interface. They span 0.16 eV, or 5% of the largest."}, "notes_on_the_results": {"doubts": ["In r²SCAN and RPBE, on the faces, the cell without the guest is magnetic, which may be an artefact.", "The clean CoSi parts more easily within itself, so this isn't where the joint would break, and its own atoms may also gain by staying on the other face."]}}, "structure": {"about": "The lowest form at the interface, relaxed in r²SCAN, in Å, from the guest outwards. The interface is normal to z.", "cell": [[8.764, 0.0, 0.0], [-4.382, 17.529, 0.0], [-0.312, -1.051, 22.454]], "atoms": "O 0.00 0.00 0.00; Si -1.34 0.09 -1.18; Ta 1.51 -0.78 1.16; Ta 0.02 1.77 1.05; Ta -1.45 -0.83 1.26; Co 1.00 -0.07 -1.97; N 0.04 0.05 2.61; Si 0.11 2.11 -1.93; Si 0.11 -2.35 -1.70; Co -2.05 -2.18 -0.91; Co -1.98 2.27 -1.08; Si 3.06 0.02 -1.01; Co 2.12 2.24 -1.09; Co 2.21 -2.25 -0.90; Ta 0.06 -3.28 1.04; Co -1.21 -1.01 -3.11; Ta -2.90 1.63 1.08; Ta 2.98 1.69 1.12; N -1.44 2.53 2.52; N 1.50 -2.44 2.59; N 1.49 2.56 2.49; N -1.43 -2.49 2.61; N -2.89 0.01 2.62; Co -3.50 0.03 -1.75; N 2.96 0.02 2.59; Si -2.14 1.25 -3.25; Si 2.34 1.22 -3.23; Si 0.95 -1.02 -3.97; Co 0.06 1.16 -4.11; Ta 0.03 1.73 3.97; Ta 1.49 -0.78 4.03; Ta -1.43 -0.80 4.06; Ta -2.90 -3.34 1.13; Co 3.22 -1.07 -3.05; Si -0.95 4.30 -1.27; Ta 2.99 -3.27 1.22; Ta 1.46 4.26 0.91; Ta -1.48 4.26 1.10; Ta 4.44 -0.86 1.07; Si -1.26 -4.47 -0.95; Co -1.21 3.36 -3.32; Si -2.10 -3.19 -3.07; Co 1.07 4.29 -2.15; Co 0.99 -4.52 -1.73; Si -4.30 2.19 -1.27; Si 2.33 -3.21 -3.07; Co 0.06 -3.28 -3.93; Ta 0.04 -3.28 4.04; Si 4.46 -2.33 -1.35; Ta -2.89 1.71 3.99; Ta 2.95 1.72 3.98; Si -3.45 -1.00 -3.89; Si 0.96 3.38 -4.17; N 0.03 0.05 5.46; Si 3.10 4.35 -1.18; Si -1.26 -0.18 -5.33; N 0.04 -4.92 2.62; Co 3.24 3.31 -3.22; N -4.34 2.55 2.56; N 0.03 5.08 2.47; Si 3.11 -4.65 -0.95; N 4.44 -2.47 2.64; Co -3.42 4.29 -1.86; Ta 1.49 4.23 3.91; Ta -1.44 4.23 3.95; Ta -2.89 -3.30 4.07; Ta 1.51 -5.69 1.11; Ta 2.96 -3.29 4.06; Ta 4.42 -0.79 4.03; Co -4.32 1.15 -4.10; Ta -1.44 -5.77 1.24; Co -2.13 -2.34 -5.20; Ta -4.33 4.16 1.04; N -1.44 2.56 5.41; Co 2.28 -2.36 -5.21; N 1.49 2.56 5.40; Co -2.13 2.07 -5.41; Si 3.15 -0.21 -5.32; N -2.89 0.04 5.47; N 1.49 -2.46 5.49; N -1.43 -2.46 5.51; Co 2.30 2.05 -5.39; N 2.95 0.05 5.46; Co 1.02 -0.14 -6.18; Si -3.44 3.39 -4.06; N -2.88 -4.97 2.65; N 2.95 -4.96 2.61; N 2.95 5.05 2.48; Co -1.18 -5.49 -3.01; N -2.92 5.10 2.53; Si 0.14 -2.39 -6.06; Si 0.14 2.01 -6.24; Si 0.12 6.37 -1.97; Co -1.98 6.29 -1.13; Si 0.96 -5.44 -3.88; Co 4.45 -3.28 -3.94; Si -2.11 5.54 -3.33; Ta 0.02 6.75 0.94; Co 2.13 6.42 -1.12; Si 0.13 -6.76 -1.46; Si 2.37 5.58 -3.37; Co 0.07 5.52 -4.23; Co -3.39 -0.14 -6.18; Co 3.19 -5.51 -3.04; Si -1.25 4.22 -5.52; Ta 0.02 1.73 6.85; Si -1.24 -4.60 -5.26; Ta 1.49 -0.77 6.92; Ta -1.44 -0.78 6.95; Co -2.08 -6.79 -0.91; Co 5.34 -4.49 -1.69; Ta 1.49 -5.78 4.03; Ta -1.43 -5.79 4.06; Ta -4.36 4.23 3.95; Co 2.32 -6.93 -0.91; Ta 4.43 -5.79 1.05; N 0.03 5.06 5.38; N 0.03 -4.95 5.50; N -4.36 2.55 5.42; Ta -2.92 6.78 1.07; N 4.42 -2.46 5.50; Co -1.17 -1.08 -7.39; Si 3.16 4.20 -5.51; Ta -2.90 1.72 6.88; Si 3.15 -4.60 -5.27; Ta 2.94 1.73 6.88; Ta 0.03 -3.29 6.95; Co 1.02 -4.54 -6.13; Co 1.03 4.25 -6.37; Ta 0.03 6.74 3.93; Si -4.27 6.40 -1.32; Si -4.26 2.01 -6.26; Si 4.50 -2.40 -6.07; N -2.89 5.06 5.39; Si -2.07 1.17 -7.58; N 2.94 5.06 5.39; N -2.89 -4.96 5.51; N 2.96 -4.96 5.49; N 1.48 -7.41 2.58; N -1.43 -7.47 2.57; Si 2.35 1.14 -7.63; N -1.43 7.58 2.53; N 1.49 7.58 2.51; Co 3.20 -1.09 -7.41; Co -4.29 5.51 -4.20; Ta -1.44 4.23 6.85; Ta 1.48 4.23 6.83; Ta -4.36 -0.78 6.92; Ta 2.95 -3.29 6.95; Ta -2.89 -3.29 6.99; Ta 0.05 -8.19 1.03; Si -2.07 -3.22 -7.39; Ta 4.42 -5.79 4.03; N 0.02 0.07 8.33; Ta -2.90 6.75 3.96; Si 4.51 -6.85 -1.56; Co -3.38 4.26 -6.38; Co -1.16 3.31 -7.61; Si 1.00 -1.05 -8.26; Co -1.22 7.68 -3.26; Co 0.13 1.10 -8.39; Si 2.34 -3.23 -7.50; Si -2.03 -7.62 -3.17; Si 5.34 -5.43 -3.86; Si -1.13 8.40 -1.10; Si 2.30 -7.65 -3.17; Co 0.08 -7.67 -4.03; Co -2.12 6.45 -5.46; Co 2.29 6.45 -5.46; N -1.46 2.57 8.27; Ta 2.97 -8.20 1.20; Co -2.11 -6.72 -5.28; Si 0.97 7.74 -4.09; N 1.49 2.60 8.29; N 1.50 -2.41 8.36; N -2.90 0.05 8.34; N 2.94 0.10 8.33; Co 0.10 -3.23 -8.22; Co 2.27 -6.73 -5.29; Co 1.01 8.60 -1.94; N -1.43 -2.45 8.42; Co 3.21 3.31 -7.63; Ta -5.78 6.75 1.10; Si 0.14 6.39 -6.34; Si -3.48 -1.00 -8.24; N 4.43 -7.44 2.58; N -4.35 7.62 2.54; Ta -4.36 4.22 6.82; Si 0.15 -6.76 -6.15; Ta 1.49 -5.80 6.92; Si 0.99 3.33 -8.47; Ta -1.43 -5.80 6.96; Ta 0.03 -8.28 3.98; Co -1.16 -5.44 -7.42; Co 5.38 -4.55 -6.13; N 1.49 -7.46 5.45; N -1.43 -7.46 5.46; Si -3.43 7.72 -4.02; Co -3.40 8.57 -1.79; N -1.43 7.56 5.41; N 1.49 7.56 5.41; Co -4.32 1.08 -8.48; Ta 0.03 6.72 6.83; Ta 2.95 -8.29 4.01; N 0.03 5.05 8.26; N -4.36 2.54 8.30; Ta -5.82 6.74 3.96; Si -3.43 3.37 -8.47; Co 4.45 -7.67 -4.05; Co 3.20 -5.45 -7.43; Si -1.21 -0.21 -9.67; Si -2.05 5.57 -7.74; N 0.03 -5.00 8.40; Si 2.34 5.57 -7.73; N 4.41 -2.47 8.42; Ta 0.00 1.81 9.66; Co -2.17 -2.29 -9.42; Ta 1.49 -0.71 9.80; Si -4.24 6.40 -6.32; Si 1.02 -5.34 -8.34; Co -5.53 7.65 -3.17; Co 4.43 -3.28 -8.32; Ta -2.90 6.72 6.85; Ta 4.42 -5.80 6.93; Ta -1.43 -0.76 9.93; N -2.90 5.03 8.24; Co -2.08 2.04 -9.71; N 2.94 -4.96 8.35; Co 0.10 5.49 -8.56; Ta 5.83 -8.29 1.05; N -2.89 -4.97 8.43; Si 4.51 -6.78 -6.16; Co 2.35 -2.29 -9.68; Si -1.24 8.58 -5.46; N 4.42 -7.46 5.46; Si -5.67 8.50 -1.04; N -4.36 7.56 5.41; Co 2.31 2.01 -9.83; Ta 0.06 -3.28 9.79; Ta -2.86 1.72 9.80; Ta 2.92 1.82 9.84; Co 0.90 -0.33 -10.46; Si -0.14 -2.30 -10.27; Si -1.21 -4.48 -9.61; Si 0.10 1.81 -10.54; Ta -4.39 -0.76 9.76; Co 1.01 8.63 -6.31; Ta 1.48 4.32 9.76; Si 3.18 -0.19 -10.29; Ta 0.03 -8.31 6.87; Ta -1.45 4.21 9.82; Ta 2.91 -3.34 9.86; Ta -2.86 -3.29 9.98; Si -2.05 -7.57 -7.58; Ta 5.88 -8.29 3.99; Co -1.17 7.73 -7.62; Si -1.20 4.13 -10.07; Co -3.25 -0.17 -10.48; Si 2.33 -7.55 -7.67; Co -4.29 5.53 -8.59; Ta 2.95 -8.31 6.89; Si 5.31 -5.36 -8.29; Co -3.37 8.64 -6.32; Ta -5.82 6.73 6.86; N -1.45 7.53 8.26; N 1.50 -7.51 8.28; N -1.43 -7.48 8.34; N -5.83 5.07 8.26; Co 0.89 -4.26 -10.47; Co 0.10 -7.55 -8.46; N 1.49 7.56 8.32; Ta -4.35 4.23 9.63; Si 3.17 4.25 -10.11; Co 1.00 4.08 -10.70; Si -4.18 1.95 -10.57; Ta 1.50 -5.89 9.82; Si 0.96 7.79 -8.48; Si 4.58 -2.27 -10.38; Si -5.60 8.58 -5.43; Ta -1.41 -5.85 9.95; Si 3.19 -4.38 -10.29; Ta 0.00 6.74 9.67; Co -2.10 -6.59 -9.62; Co -3.39 4.21 -10.69; N -4.36 7.51 8.29; Si -3.39 7.82 -8.49; Co -2.05 6.53 -9.89; Co 2.30 6.53 -9.85; N 4.42 -7.50 8.34; Co 2.31 -6.54 -9.88; Ta -2.88 6.64 9.77; Co -5.54 7.73 -7.63; Ta 4.39 -5.83 9.79; Co 4.44 -7.60 -8.50; Ta 5.87 -8.30 6.90; Si 0.03 -6.42 -10.49; Si 0.18 6.38 -10.62; Co 5.55 -4.36 -10.44; Ta 0.07 -8.36 9.67; Si -4.22 6.57 -10.61; Si 4.58 -6.50 -10.53; Ta 2.94 -8.39 9.82; Ta -5.83 6.74 9.85; Si -1.20 8.69 -10.20; Co 1.06 8.77 -10.66; Ta 5.88 -8.28 9.83; Co -3.45 8.85 -10.67; Si -5.60 8.73 -9.92"}, "notes_on_the_results": {"doubts": ["r²SCAN gives CoSi moments here that are probably that functional's error, and which have moved its values at such interfaces by up to about 30%. So the other methods are the better guide.", "In r²SCAN, in the perfect crystal, the final single point has forces of up to 0.46 eV/Å, so the form may lie somewhat lower.", "In r²SCAN, at the interface, the final single point has forces of up to 0.47 eV/Å, so the form may lie somewhat lower.", "In r²SCAN, at the interface, the cell without the guest is magnetic, which may be an artefact."]}, "run_times": ["relaxations with the learned potential PET-MAD, which propose the guest's sites, 3 runs (128 to 307 atoms): 396 to 1,064 s each on 16 vCPUs (AMD EPYC, Intel Xeon).", "r²SCAN relaxation, 2 runs (128 to 129 atoms): 108 to 183 s each on 8 vCPUs (AMD EPYC).", "r²SCAN single point, with a search for lower electronic states, in the DFT code, 12 runs (128 to 308 atoms): 33 to 955 s each on one H200.", "PBEsol stresses of the perfect crystal, for its lattice, in the DFT code (8 atoms): 11 s on 16 vCPUs (AMD EPYC).", "PBEsol single point, with a search for lower electronic states, in the DFT code, 7 runs (128 to 308 atoms): 22 to 113 s each on one H200.", "RPBE stresses of the perfect crystal, for its lattice, in the DFT code (8 atoms): 11 s on 16 vCPUs (AMD EPYC).", "RPBE single point, with a search for lower electronic states, in the DFT code, 2 runs (128 to 129 atoms): 27 to 33 s each on one H100.", "r²SCAN relaxation, 9 runs (307 to 308 atoms): 1,013 to 1,592 s each on 16 vCPUs (AMD EPYC).", "r²SCAN relaxation, 10 runs (307 to 308 atoms): 28 to 648 s each on one H200.", "RPBE single point, with a search for lower electronic states, in the DFT code, 5 runs (307 to 308 atoms): 66 to 160 s each on one H200."]}